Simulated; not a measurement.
{"formula": "Li8PbO6", "space_group": "R-3", "property": "point defect", "of": {"defect": "interstitial H"}, "method": {"name": "DD-RSH-CAM supercell at one k-point, with the atoms held where r²SCAN left them after a search in PBEsol, and corrected for its size", "program": "VASP 6.6.1, with our DFT code for the band gap and the permittivities, and pydefect 0.10.1 for the correction"}, "notes": ["Charges from +1 to −1 were calculated, in a supercell of 90 atoms whose images lie 9.9 Å apart. There, at one mean-value k-point, away from Γ, VASP relaxed ten defect structures with PBEsol, and then, with r²SCAN, the best at each charge that the defect held. A relaxation stops, often at its first step in the second functional, once it is predicted to gain under 4 meV more in the first or 8 meV in the second, and that gain is counted. One that runs out of steps may have up to 50 meV left. The size correction (after Kumagai and Oba) uses a static permittivity of 11.9 to 12.2 by axis.", "Only its likeliest places were calculated, so a lower one may have been missed. Only the nearest neighbours are listed, so longer bonds may be left out.", "In our tests on nine oxides of Zn, Cd or main-group metals, DD-RSH-CAM's gap was always wider than the measured one, by 0.7 eV on average. So this gap may be too wide, and levels may lie nearer one edge or both than is given.", "The remaining notes are on the crystal's structure and ground state.", "The gap in r²SCAN is typically 20 to 30% too narrow, by our tests."], "caution": "Some of these results are doubtful; see the notes after them.", "structure": {"cell": {"a": 5.521, "c": 15.626}, "sites": [["Li", "6c", 0, 0, 0.3491], ["Li", "18f", 0.0199, 0.3712, 0.8787], ["Pb", "3a", 0, 0, 0], ["O", "18f", 0.0083, 0.3559, 0.7507]], "relaxed_in": "r²SCAN", "starting_structure": "a measured one from the Crystallography Open Database"}, "values": {"host_band_gap_eV": 5.85, "stable_charges": [1, -1], "further_charges_may_be_stable": true, "transition_levels": [{"charges": "+1/-1", "above_valence_band_eV": 4.56, "below_conduction_band_eV": 1.29}]}, "ground_state": {"method": "r²SCAN", "program": "our DFT code", "energy_above_hull_meV_per_atom": 0, "magnetic_order": "none"}, "notes_on_the_results": {"notes": ["VASP then ran DD-RSH-CAM on five of the defect's structures and on the perfect cell, with the atoms held. Those are the states that were stable in r²SCAN or might become so, and the hybrid hasn't tested any other charge. The valence-band top is the perfect cell's highest level, moved by r²SCAN's step from its k-point to the true top, and the gap of 5.9 eV is DD-RSH-CAM's by our DFT code. These values leave out spin–orbit coupling, which widens the ground state's gap by 0.02 eV. DD-RSH-CAM's share of exact exchange falls from 100% at short range to 29% at long range, which is the inverse of the crystal's electronic permittivity, and is half way between at 0.4 Å.", "As the Fermi level rises through the gap, the defect's charge goes from +1 to −1. (+1/−1) lies 4.56 eV above the valence-band top and 1.29 eV below the conduction-band bottom. It takes more than one electron at once, but there the charge 0 lies 0.09 eV higher, so near that a negative U isn't shown.", "Counting from the valence-band top, the study from r²SCAN's energies, in HSE06's gap of 4.1 eV, has (+1/0) at 2.73 eV. That puts (+1/0) 1.35 eV below HSE06's conduction-band bottom. That study's energy at a charge of 0 isn't plain r²SCAN's, whose self-interaction tends to spread a carrier. The trapped electron's energy is taken from its orbital, as calculated in the same structure without that carrier. Not all of that study's levels are settled.", "At a charge of +1, it has 1 O at 0.99 Å. At a charge of −1, it has 1 O at 0.97 Å.", "At a charge of −1, DD-RSH-CAM leaves a force of 0.7 eV/Å, net of any in the perfect cell, on an atom, so that state might gain up to some tenths of an eV by relaxing. With self-interaction taken out, the study in r²SCAN traps an electron 1.35 eV from the conduction-band bottom, at a charge of 0. Methods can differ by half an eV or more on such a carrier, even on one structure.", "In r²SCAN the lowest state at a charge of −1 came from the proton's own structure, and lies 1.39 eV below the best from the other starting structures. From +1 to that state the H stays bonded to O, and one Pb–O bond lengthens from 2.18 to 2.47 Å.", "No starting structure put a second electron into the first one's distortion, so a state with two may lie lower than any here, which would deepen its level or add one."], "on_the_method": {"known_error": "This sort of defect wasn't checked systematically, but donors' levels deeper than 0.1 eV were 0.4 eV from measured ones on average, and anion vacancies' 0.2 eV."}}, "run_times": {"this_property": ["Our DFT code, r²SCAN DFPT permittivity and Born charges with their ground state (15 atoms, 4×4×4 k-mesh, further k-points of its own for the field's response): 8 s on 16 vCPUs (AMD EPYC).", "Our DFT code, RPA@r²SCAN dielectric matrix at one q-point with its ground state (15 atoms, 4 k-points, 1,234 empty bands, 150 eV screening cutoff): 16 s on 16 vCPUs (Intel Xeon).", "Our DFT code, DD-RSH-CAM single point (15 atoms, 50 k-points): 21 s on 16 vCPUs (AMD EPYC).", "Our DFT code, DD-RSH-CAM's screened stand-in single point with band energies (15 atoms, 50 k-points, bands at 2 k-points): 34 s on 16 vCPUs (AMD EPYC).", "Our DFT code, r²SCAN single point (15 atoms, 4×4×4 k-mesh): 6 s on 4 vCPUs (AMD EPYC).", "Our DFT code, HSE06 single point with band energies (15 atoms, 50 k-points, bands at 2 k-points): 29 s on 16 vCPUs (AMD EPYC).", "Our DFT code, r²SCAN single point with band energies (15 atoms, 196 k-points, bands at 4 k-points): 7 s on 4 vCPUs (AMD EPYC).", "Our DFT code, r²SCAN DFPT Γ-point phonons, permittivity and Born charges with their ground state (15 atoms, 4×4×4 k-mesh, further k-points of its own for the field's response): 15 s on 16 vCPUs (AMD EPYC).", "pydefect, finite-size charge corrections, 21 runs: 2 to 4 s each on 4 vCPUs, summing to 48 s.", "Its runs, timed or not, include those on the perfect crystal, and the semilocal search for the defect's structures."]}}